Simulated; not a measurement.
{"formula": "SrGa2TiO6", "space_group": "C2/c", "property": "band gap", "method": {"name": "HSE06, without phonons or spin–orbit coupling, but for the values that name the coupling", "program": "dft"}, "notes": ["HSE06's band edges were sought on its k-mesh, at points where the ground state's bands lie at or near their edges, and where its own levels pointed to a narrower gap. So a place that symmetry doesn't fix is usually taken from those bands, and is only rough.", "Coordinates of k are in the reciprocal axes of the conventional cell."], "structure": {"cell": {"a": 8.935, "b": 11.203, "c": 6.217, "beta": 115.97}, "sites": [["Sr", "4e", 0, 0.1083, 0.25], ["Ga", "8f", 0.1291, 0.4249, 0.1645], ["Ti", "4e", 0, 0.8032, 0.25], ["O", "8f", 0.0945, 0.2684, 0.0414], ["O", "8f", 0.1224, 0.4471, 0.4636], ["O", "8f", 0.1312, 0.0876, 0.697]], "relaxed_in": "r²SCAN", "starting_structure": "a calculated one from the Alexandria database"}, "values": {"band_gap_eV": 5.34, "gap_type": "indirect", "valence_top_at": "near k = (0.51, 0.53, −0.19)", "conduction_bottom_at": "Γ", "least_direct_gap_eV": 5.46, "least_direct_gap_at": "Γ", "band_gap_with_spin_orbit_eV": 5.34}, "ground_state": {"method": "r²SCAN", "program": "dft", "energy_above_hull_meV_per_atom": 105, "band_gap_eV": 4.25, "magnetic_order": "none"}, "notes_on_the_results": {"notes": ["Spin–orbit coupling doesn't change the gap in r²SCAN on this structure, and so is taken not to change HSE06's."], "on_the_method": {"known_error": "In our tests on 35 oxides of early transition metals to which it gave over 4 eV, HSE06's gap was always wider than the measured one, mostly an edge of absorption, by 1.0 eV on average."}}, "run_times": {"this_property": ["HSE06 single point with band energies (20 atoms, 3×3×3 k-mesh, bands at 7 k-points): 14 s on 16 vCPUs (AMD EPYC).", "r²SCAN+SOC single point with band energies (20 atoms, 36 k-points, with a search for the band edges over many further k-points): 34 s on 16 vCPUs (Intel Xeon).", "Together these used 13 vCPU-minutes.", "Of these, the runs added for a study of the band edges with spin–orbit coupling (methods run: r²SCAN+SOC) used 9.1 vCPU-minutes.", "A calculation may also rest on runs that weren't added for it."]}}